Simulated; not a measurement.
{"formula": "Ca4In2O", "space_group": "I4_1/amd", "property": "plasma frequency and Fermi velocity", "method": {"name": "r²SCAN", "program": "The DFT code and BoltzTraP2 26.3.1", "known_error": "In our tests on 28 metals, its plasma frequencies missed the measured ones by 13% in the median and were mostly too high, most of all in the magnets Fe and FeSn, at 1.7 and 2.6 times the measured."}, "notes": ["BoltzTraP2 interpolated the bands from 456 irreducible k-points. The sums over the Fermi surface are at 300 K, without spin–orbit coupling. The plasma frequency is Drude's, unscreened. All electrons are taken to have one mean free path λ, which isn't calculated. Correlations that make electrons heavier are left out."], "caution": "Some of these results are doubtful; see the notes after them.", "values": {"plasma_frequency_eV": 0.79, "rms_fermi_velocity_1e5_m_per_s": 2.21, "resistivity_times_mean_free_path_1e-16_ohm_m2": 195, "lowest_plasma_frequency_eV": 0.78, "highest_plasma_frequency_eV": 0.8, "resistivity_times_mean_free_path_along_best_axis_1e-16_ohm_m2": 190, "resistivity_times_mean_free_path_along_worst_axis_1e-16_ohm_m2": 206}, "structure": {"origin_choice": 2, "cell": {"a": 4.921, "c": 27.595}, "sites": [["Ca", "8e", 0, 0.25, 0.1254], ["Ca", "8e", 0, 0.25, 0.7902], ["In", "8e", 0, 0.25, 0.2881], ["O", "4a", 0, 0.75, 0.125]], "relaxed_in": "r²SCAN", "starting_structure": "a calculated one, made by putting other elements into a structure from the Materials Project or the Crystallography Open Database and relaxing it with the learned potential PET-OMat"}, "ground_state": {"method": "r²SCAN", "program": "dft", "energy_above_hull_meV_per_atom": 24, "magnetic_order": "none"}, "notes_on_the_results": {"notes": ["The plasma frequency is 0.80 eV in the ab plane and 0.78 along c, with a root mean square of 0.79.", "The resistivity times λ is 190 × 10⁻¹⁶ Ω m² in the ab plane and 206 along c, with a harmonic mean of 195.", "In this method it has few carriers, whose number rests on a slight overlap of the bands, so these figures are only rough.", "The remaining notes are on the crystal's structure and ground state.", "The ground state's bands, in r²SCAN, touch or overlap only slightly, and that functional can close a real gap."]}, "run_times": {"this_property": ["r²SCAN single point with band energies, 7 runs (14 atoms, 128 k-points): from 7 s (bands at 35 k-points) to 31 s (bands at 456 k-points) on 16 vCPUs (AMD EPYC), summing to 2.3 min.", "BoltzTraP2, band interpolation and Boltzmann transport, 4 runs (14 atoms, 7 bands): from 2 s (35 irreducible k-points) to 3 s (456 irreducible k-points) on 4 vCPUs (AMD EPYC), summing to 9 s.", "Together these used 37 vCPU-minutes."]}}